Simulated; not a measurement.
{"formula": "Ba2CoF6", "space_group": "I4/mmm", "property": "barrier to an ion's migration", "of": {"ion": "Ba", "charge": 2, "mechanism": "vacancy", "path": "the easiest"}, "method": {"name": "a search for hops in the learned potential PET-OMat, which gave no path to be calculated in r²SCAN+U (U = 2.3 eV on Co)", "program": "UPET 0.3.1 and ASE 3.30", "known_error": "For doubly charged ions in magnets we have compared only two barriers with measurements, and r²SCAN+U was within the measured range for Co in CoO, and 0.4 eV above it for Ni in NiO, where half of that came from a saddle that ended in a higher electronic state."}, "notes": ["Within one search, any second potential only recalculates the energies, with no atom moved, and its figures aren't given here.", "The remaining notes are on the crystal's structure and ground state.", "In our tests on five chlorides and bromides, the gap in r²SCAN with a U was up to 1.5 eV too narrow. We have tested no fluoride, whose gap may be several eV too narrow.", "r²SCAN+U can choose the wrong magnetic order, or give one to a crystal that really has none."], "caution": "Some of these results are doubtful; see the notes after them.", "values": {"barrier_eV": null}, "structure": {"cell": {"a": 4.117, "c": 16.07}, "sites": [["Ba", "4e", 0, 0, 0.3491], ["Co", "2a", 0, 0, 0], ["F", "4c", 0, 0.5, 0], ["F", "4d", 0, 0.5, 0.25], ["F", "4e", 0, 0, 0.1221]], "relaxed_in": "r²SCAN+U (U = 2.3 eV on Co)", "starting_structure": "a calculated one from the Materials Project"}, "ground_state": {"method": "r²SCAN+U", "program": "dft", "energy_above_hull_meV_per_atom": 7, "magnetic_order": "antiferromagnetic"}, "notes_on_the_results": {"notes": ["No barrier is given, since the perfect crystal is unstable in the learned potential PET-OMat: relaxed from small random shifts, its atoms end up to 0.5 Å from their sites, and its energy falls by 8 meV per atom, which is too far for the search to follow hops between those sites. That rests on structures that the potential relaxed and DFT didn't.", "The remaining notes are on the crystal's structure and ground state.", "Another structure of this formula, one built by analogy with a form of Ba₂CuF₆, in space group Cmce, lies 5 meV per atom below the crystal."]}, "run_times": {"this_property": ["The learned potential PET-OMat, relaxations and nudged elastic bands for a vacancy's hops, unfinished (71 atoms): 23 s on 16 vCPUs (AMD EPYC)."]}}